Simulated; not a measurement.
{"formula": "CuAlBr4", "space_group": "P-42c", "property": "quasiparticle band gap", "method": {"name": "G₀W₀ from r²SCAN with the DFT code's correction for the incomplete basis, without phonons or spin–orbit coupling, but for the values that name the coupling", "program": "The DFT code, with the basis correction from", "known_error": "In our tests on 40 compounds of Cu, G₀W₀ from r²SCAN with the basis correction and the self-energy's diagonal alone missed 26 measured band gaps by 0.3 eV on average (by 14% in the median) and by 0.8 at worst, and was too wide in 6 and too narrow in 20. It lay from 0.19 eV below to 0.78 eV above the 14 measured optical gaps, which excitons can lower, and differed from them by 7% in the median. Spin–orbit coupling was included in those tests."}, "notes": ["For the gap with spin–orbit coupling, each band edge is moved as the coupling moves it in r²SCAN.", "Excitons absorb light below this gap: in our calculations on halides by 0.1 eV in a network with a narrow gap, as in PbI₂, and by 0.5 to 2.3 eV where the gap is wide or the complexes are separate, as in NaCl, LiF and Cs₂TiBr₆."], "structure": {"cell": {"a": 5.617, "c": 10.573}, "sites": [["Cu", "2e", 0, 0, 0], ["Al", "2b", 0.5, 0, 0.25], ["Br", "8n", 0.2479, 0.265, 0.6267]], "relaxed_in": "r²SCAN+rVV10", "starting_structure": "a measured one from the Crystallography Open Database"}, "values": {"band_gap_eV": 4.75, "gap_type": "indirect", "valence_top_at": "M", "conduction_bottom_at": "Γ", "least_direct_gap_eV": 4.84, "least_direct_gap_at": "Γ", "numerical_error_eV": 0.25, "quasiparticle_weight_at_valence_top": 0.72, "quasiparticle_weight_at_conduction_bottom": 0.83, "gap_between_the_same_states_in_r²SCAN_eV": 2.76, "gap_between_the_same_states_with_bare_exchange_eV": null, "band_gap_with_spin_orbit_eV": 4.74, "least_direct_gap_with_spin_orbit_eV": 4.82}, "measured": ["Measured: optical gap 4.39 eV (powder, diffuse reflectance onset)."], "ground_state": {"method": "r²SCAN+rVV10", "program": "dft", "energy_above_hull_meV_per_atom": 0, "band_gap_eV": 2.71, "magnetic_order": "none"}, "notes_on_the_results": {"notes": ["G₀W₀ starts from r²SCAN without rVV10, whose gap on this structure is 2.76 eV.", "On 18 k-points, with the screening and the empty bands cut off at 100 eV, G₀W₀'s gap is an unconverged 4.13 eV between the final edge states. Extrapolating the mesh, from 8 and 18 points, changes that by 0.00 eV. The DFT code's own correction for the incomplete basis, taken from two further runs on that finer mesh, one without it and one with it and with the program's own choice of bands and screening cutoff, changes it by +0.62 eV. An edge lies between the mesh's points, where the correction is interpolated. The numerical error is about ±0.25 eV, mostly from the basis. The basis's share of that error isn't measured for this crystal, but is taken as 40% of the correction, and at least 0.25 eV.", "An edge lies at a k-point that only the coarser mesh has, so the gap with bare exchange isn't given.", "The compact d levels of Cu converge very slowly with the basis in GW, so where they form a band edge, the gap rests on the DFT code's correction for that basis, and may be off by a few tenths of an eV.", "Spin–orbit coupling changes r²SCAN's gap by under 0.02 eV.", "As is usual, this G₀W₀ takes only the self-energy's diagonal, and linearises the quasiparticle equation. The weights Z are from the runs without the basis correction.", "The DFT code gives the quasiparticle levels and their correction for the basis, and our own scripts extrapolate them in k-points and interpolate them onto a denser mesh of k-points."]}, "run_times": {"this_property": ["G₀W₀@r²SCAN quasiparticle energies with their ground state, 2 runs (12 atoms, 807 bands, 100 eV screening cutoff): 32 s (8 k-points) and 70 s (18 k-points) on 4 vCPUs (AMD EPYC).", "r²SCAN+rVV10 single point with band energies (12 atoms, 36 k-points, bands at 5 k-points): 11 s on 4 vCPUs (AMD EPYC).", "G₀W₀@r²SCAN quasiparticle energies without the basis correction, with their ground state (12 atoms, 18 k-points, 807 bands, 100 eV screening cutoff): 51 s on 4 vCPUs (Intel Xeon).", "G₀W₀@r²SCAN quasiparticle energies with the basis correction, with their ground state (12 atoms, 18 k-points, 450 bands, 101 eV screening cutoff): 37 s on 4 vCPUs (Intel Xeon).", "r²SCAN single point, 2 runs (12 atoms): 8 s (36 k-points) and 15 s (128 k-points) on 4 vCPUs (AMD EPYC).", "r²SCAN single point with band energies, 2 runs (12 atoms, 36 k-points): 6 s (bands at 6 k-points) and 17 s (bands at 43 k-points) on 4 vCPUs (AMD EPYC).", "r²SCAN+SOC single point with band energies (12 atoms, 36 k-points, with a search for the band edges over many further k-points): 13 s on 16 vCPUs (AMD EPYC).", "Together these used 20 vCPU-minutes."]}}